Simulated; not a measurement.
{"formula": "Ca4PtO6", "space_group": "R-3c", "property": "lattice thermal conductivity", "of": {"temperature_K": 300}, "method": {"name": "the phonons' Boltzmann equation with three-phonon, four-phonon and isotope scattering, and wave-like tunnelling between branches, on forces from r²SCAN", "program": "The DFT code, phono3py 4.13 and FourPhonon 1.3, with our own scripts for the force constants", "known_error": "In our test of r²SCAN near 300 K on 44 crystals that are bonded in three dimensions, it lay typically 13% above single crystals' measured values and 50% above polycrystals', and one in ten was off by a factor of 2."}, "notes": ["The conductivity is a mean over directions, for the perfect lattice as it is at 0 K, whether or not that survives to this temperature.", "The force constants were fitted to the forces in 64 randomly displaced supercells, with Born charges found by perturbation theory with r²SCAN.", "The strongest bonds set the cubic forces' share, which says little of a loosely held atom.", "The carriers' medians are weighted by the heat that each mode carries, and that of the free path needn't be the product of the other two. These medians follow whichever modes still carry the heat, so more scattering can raise them.", "Branches are counted from the lowest at each wavevector.", "The phonons' mesh has 375 wavevectors, and a listed mode's share of the heat is that of all its equivalent wavevectors together. The modes nearest Γ also stand for the longer waves that the mesh misses, so their shares, and those of the lowest frequencies, depend on the mesh.", "Tunnelling between branches is in the conductivity, and is left out of the shares of the heat and of the medians.", "The grains' walls are taken to scatter every phonon. The values by axis within one grain have the bulk crystal's tunnelling.", "An element's sites are numbered in the order in which the structure lists them.", "Wavevectors q are in the reciprocal axes of the conventional cell.", "The values leave out spin–orbit coupling.", "The remaining notes are on the crystal's structure and ground state.", "In our tests on compounds of Rh, Ir, Pd, Pt or Au with oxygen or a halogen, the gap in r²SCAN was typically 30 to 50% narrower than HSE06's, which may itself be too wide."], "structure": {"cell": {"a": 9.317, "c": 11.209}, "sites": [["Ca", "6a", 0, 0, 0.25], ["Ca", "18e", 0.3635, 0, 0.25], ["Pt", "6b", 0, 0, 0], ["O", "36f", 0.0334, 0.1923, 0.3951]], "relaxed_in": "r²SCAN", "starting_structure": "a measured one from the Crystallography Open Database"}, "values": {"conductivity_W_per_m_K": 3.9, "conductivity_by_axis_W_per_m_K": {"a": 3.2, "b": 3.2, "c": 5.3}, "isotopically_pure_conductivity_W_per_m_K": 3.9, "conductivity_in_100_nm_grains_W_per_m_K": 3.2, "conductivity_by_axis_within_one_100_nm_grain_W_per_m_K": {"a": 2.7, "b": 2.7, "c": 4.2}, "frequency_below_which_heat_is_carried_in_100_nm_grains_cm-1": {"50%": 87, "90%": 277}, "percent_of_heat_by_the_lowest_three_branches_in_100_nm_grains": 59, "lattice_thermal_diffusivity_mm2_per_s": 1.5, "isochoric_heat_capacity_MJ_per_m3_K": 2.63, "heat_carriers": {"median_free_path_nm": 16, "median_speed_km_per_s": 3.1, "median_lifetime_ps": 4.2, "percent_of_heat_capacity_that_carries_half_the_heat": 1.1}, "frequency_below_which_heat_is_carried_cm-1": {"50%": 75, "90%": 246}, "percent_of_heat_by_frequency_cm-1": {"0 to 50": 31, "50 to 100": 36, "100 to 150": 17, "150 to 200": 3, "200 to 250": 4, "250 to 300": 3, "300 to 350": 2, "over 350": 5}, "percent_of_heat_by_branch": {"1": 20, "2": 22, "3": 24, "4": 6, "5": 5, "6": 2, "7 to 66": 20}, "modes_that_carry_the_most_heat": [{"branch": 3, "at": "q = (1/5, 0, 0)", "equivalent_wavevectors": 6, "frequency_cm-1": 46, "speed_km_per_s": 5.6, "lifetime_ps": 11, "percent_of_heat": 4.7}, {"branch": 3, "at": "q = (0, 0, 1/5)", "equivalent_wavevectors": 2, "frequency_cm-1": 41, "speed_km_per_s": 6.8, "lifetime_ps": 30, "percent_of_heat": 4.5}, {"branch": 1, "at": "q = (1/5, 0, 0)", "equivalent_wavevectors": 6, "frequency_cm-1": 23, "speed_km_per_s": 3.0, "lifetime_ps": 26, "percent_of_heat": 3.2}, {"branch": 3, "at": "q = (0, 1/5, 1/5)", "equivalent_wavevectors": 6, "frequency_cm-1": 60, "speed_km_per_s": 5.9, "lifetime_ps": 7.5, "percent_of_heat": 2.9}, {"branch": 2, "at": "q = (1/5, 0, 0)", "equivalent_wavevectors": 6, "frequency_cm-1": 29, "speed_km_per_s": 3.6, "lifetime_ps": 15, "percent_of_heat": 2.8}, {"branch": 2, "at": "q = (1/5, 0, 1/5)", "equivalent_wavevectors": 6, "frequency_cm-1": 34, "speed_km_per_s": 3.4, "lifetime_ps": 20, "percent_of_heat": 2.6}, {"branch": 1, "at": "q = (0, 1/5, 1/5)", "equivalent_wavevectors": 6, "frequency_cm-1": 35, "speed_km_per_s": 3.6, "lifetime_ps": 18, "percent_of_heat": 2.6}, {"branch": 3, "at": "q = (1/5, 0, 1/5)", "equivalent_wavevectors": 6, "frequency_cm-1": 64, "speed_km_per_s": 5.8, "lifetime_ps": 6.4, "percent_of_heat": 2.4}], "heat_capacity_weighted_anharmonic_linewidth_percent_of_frequency": 2.3, "cubic_forces_at_classical_thermal_displacements_percent_of_harmonic": 16, "four_phonon_percent_of_heat_carrying_phonons_scattering": 9, "tunnelling_percent_of_conductivity": 14}, "ground_state": {"method": "r²SCAN", "program": "dft", "energy_above_hull_meV_per_atom": 5, "magnetic_order": "none"}, "notes_on_the_results": {"notes": ["The conductivity would be 9% higher without four-phonon scattering, and unchanged in the relaxation-time approximation.", "Our own correction for the longest sound waves, which phono3py's mesh samples poorly, gives 11% of the conductivity.", "Tunnelling isn't calculated again for the mean values without four-phonon scattering, with one isotope of each element and in grains, but is held at 0.55 W/(m K).", "By the fitted force constants, the lowest optical mode at Γ is 113 cm⁻¹, moving the atoms mostly perpendicular to c, with 70% of its kinetic energy on Ca (42% on Ca1 and 28% on Ca2) and 30% on O; and the lowest mode of the waves that double the cell, at q = (1/2, 0, 1/2), is 68 cm⁻¹, moving the atoms mostly perpendicular to c, with 37% of its kinetic energy on Pt, 37% on Ca (23% on Ca2 and 13% on Ca1) and 26% on O.", "A separate calculation of its harmonic spectrum, by frozen waves, found no imaginary mode at its own wavevectors."]}, "run_times": {"this_property": ["Drawing of randomly displaced supercells: 3 s on 4 vCPUs (AMD EPYC).", "r²SCAN single point, 62 runs: from 11 s (88 atoms, 4 k-points) to 34 s (110 atoms, 2×2×2 k-mesh) on 16 vCPUs (AMD EPYC), summing to 19 min.", "r²SCAN single point, 6 runs (66 atoms, 4 k-points): 20 to 28 s each on 4 vCPUs (AMD EPYC), summing to 2.4 min.", "r²SCAN DFPT permittivity and Born charges with their ground state (22 atoms, 54 k-points, further k-points of its own for the field's response): 15 s on 16 vCPUs (AMD EPYC).", "phono3py and FourPhonon, phonon Boltzmann transport with three-phonon scattering and randomly sampled four-phonon processes, after a fit of force constants to given forces (22 atoms, 375 three-phonon q-points): 8.8 min on 16 vCPUs (Intel Xeon).", "Together these used 7.7 vCPU-hours."]}}